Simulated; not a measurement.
{"material": "amorphous Mg₀.₇La₀.₃O₁.₁₅ on 4H-SiC", "family": "amorphous insulators on GaN and silicon carbide", "design": {"channel": "4H-SiC", "host": "Mg", "guest": "La", "share": 0.3, "nitrogen": 0}, "what": "one cell of amorphous Mg₀.₇La₀.₃O₁.₁₅", "formula": "La16Mg37O61", "method": "Quenched from the melt with the learned potential PET-MAD, which also gave the vibrations, and relaxed with its cell in r²SCAN (our DFT code). The gap with vibrations is from one snapshot, so its difference from the gap at rest is noisy. A gap is at Γ. It passes over one filled level for every 20 anions, and up to as many empty ones that are spread over fewer than ten atoms. The optical permittivity is from r²SCAN in VASP.", "check_against_measurements": {"summary": "Barriers for holes were compared with 18 photoemission values from three groups, mostly of simple oxides on GaN. A change of insulator within one group's values was 0.63 eV off, against 1.03 eV for predicting no change, but among the metal oxides alone it was hardly better than predicting no change. Barriers for electrons failed the same check (1.6 eV off, no better than no change), and oxynitrides, the interface's own dipole and the other properties are unchecked.", "properties": {"barrier for holes": {"bar": "missed, with an error in a change of 0.63 eV, where 0.5 was allowed and predicting no change gives 1.03", "least_change_taken_as_resolved": "0.65 eV"}}, "failed": {"barrier for electrons": "an error in a change of 1.63 eV, against a bar of 0.50 and 1.60 for predicting no change"}}, "known_limit": "Against 12 measured cases on GaN and SiC, ten of this method's conduction edges were within about 0.8 eV, as often high as low. MgO's was about 3 eV too low, and that of an oxide of Al and Ti 1.5 eV too high. So a change in the barrier for electrons between insulators was no better than predicting none.", "caveats": ["By our own rule, a cell is partly crystallised if its cations' strongest Bragg peak is over half a perfect crystal's. Glassy ones have 0.15 to 0.4 of it, and some lie between.", "The hybrid's gaps of these glasses can miss those of real films by about 2 eV either way. Silica's is 9.9 eV against a measured 8.9 (Afanas'ev and Stesmans, 2000), and MgO's barriers on GaN are 2.3 eV for holes and 0.1 for electrons, against a measured 1.2 and 2.8 (Supardan and colleagues, 2019)."], "quench_ps": 13.8, "partly_crystallised": false, "density_g_cm3": 4.269, "optical_permittivity_zz": 3.417, "gap_ev": {"r2scan": 3.471, "hse06": 4.402, "dielectric_dependent_pbe0": 5.511, "dielectric_dependent_pbe0_with_vibrations": 5.329}, "cations": {"La": {"anions_around": 6.25, "median_bond_angstrom": 2.464}, "Mg": {"anions_around": 4.486, "median_bond_angstrom": 2.013}}, "largest_force_left_ev_angstrom": 0.018, "structure_from_learned_potential": {"lattice_angstrom": [[11.772, 0.0, 0.0], [0.0, 11.772, 0.0], [0.0, 0.0, 11.772]], "sites_fractional": [["O", 0.4565, 0.1904, 0.7187], ["O", 0.4802, 0.6262, 0.6762], ["O", 0.2701, 0.0642, 0.8267], ["Mg", 0.5767, 0.817, 0.3738], ["O", 0.4514, 0.2121, 0.4244], ["Mg", 0.1393, 0.6497, 0.282], ["Mg", 0.127, 0.0338, 0.1257], ["Mg", 0.6798, 0.7649, 0.1195], ["Mg", 0.7945, 0.3106, 0.9378], ["Mg", 0.0625, 0.2066, 0.5263], ["Mg", 0.7529, 0.1484, 0.7584], ["O", 0.8236, 0.308, 0.7693], ["O", 0.9253, 0.8066, 0.4381], ["O", 0.1881, 0.7366, 0.8772], ["O", 0.3431, 0.3037, 0.1959], ["Mg", 0.562, 0.9896, 0.1517], ["La", 0.3586, 0.1475, 0.0442], ["Mg", 0.0286, 0.7237, 0.8804], ["O", 0.5432, 0.8375, 0.2102], ["Mg", 0.329, 0.6866, 0.7683], ["O", 0.0535, 0.1677, 0.6901], ["La", 0.0526, 0.9468, 0.3868], ["La", 0.5714, 0.5835, 0.8994], ["Mg", 0.8087, 0.9018, 0.5008], ["O", 0.1283, 0.3532, 0.8057], ["O", 0.1121, 0.9636, 0.9783], ["O", 0.8337, 0.5995, 0.5204], ["Mg", 0.6497, 0.4812, 0.4105], ["La", 0.2716, 0.1907, 0.3582], ["Mg", 0.6886, 0.1878, 0.1273], ["O", 0.1755, 0.3343, 0.5258], ["O", 0.6613, 0.941, 0.4443], ["La", 0.2657, 0.2268, 0.7141], ["O", 0.9059, 0.0433, 0.5075], ["O", 0.8052, 0.8336, 0.2104], ["O", 0.0909, 0.8958, 0.6099], ["Mg", 0.1866, 0.3288, 0.1321], ["O", 0.9756, 0.5607, 0.9199], ["La", 0.0467, 0.1332, 0.8992], ["O", 0.1603, 0.1833, 0.0604], ["O", 0.5725, 0.4108, 0.8033], ["La", 0.8505, 0.6592, 0.3199], ["O", 0.9378, 0.7289, 0.7438], ["O", 0.667, 0.1962, 0.9037], ["O", 0.5334, 0.1534, 0.1743], ["Mg", 0.4816, 0.4548, 0.6748], ["Mg", 0.8216, 0.9999, 0.2002], ["La", 0.7958, 0.854, 0.8347], ["La", 0.2866, 0.89, 0.5692], ["O", 0.4117, 0.803, 0.4244], ["O", 0.3222, 0.4302, 0.7051], ["O", 0.5982, 0.9703, 0.7985], ["Mg", 0.2293, 0.902, 0.8755], ["O", 0.375, 0.2881, 0.918], ["Mg", 0.5063, 0.8603, 0.8968], ["Mg", 0.4962, 0.2748, 0.2781], ["O", 0.742, 0.5629, 0.7701], ["O", 0.449, 0.9974, 0.5967], ["Mg", 0.165, 0.4491, 0.6584], ["Mg", 0.9186, 0.4625, 0.4871], ["O", 0.1789, 0.7966, 0.3678], ["O", 0.0372, 0.5561, 0.3991], ["Mg", 0.4309, 0.0214, 0.7623], ["Mg", 0.5072, 0.1542, 0.5667], ["Mg", 0.7065, 0.4102, 0.7073], ["La", 0.0335, 0.7018, 0.5717], ["Mg", 0.3015, 0.4315, 0.881], ["O", 0.2751, 0.5361, 0.3487], ["O", 0.6061, 0.6513, 0.4159], ["O", 0.7413, 0.3414, 0.094], ["O", 0.2683, 0.6786, 0.154], ["Mg", 0.9584, 0.8328, 0.1278], ["O", 0.74, 0.8498, 0.643], ["La", 0.3863, 0.5036, 0.1758], ["O", 0.9217, 0.2967, 0.5231], ["Mg", 0.0574, 0.4212, 0.9396], ["O", 0.1053, 0.3206, 0.2766], ["O", 0.4769, 0.9884, 0.0024], ["Mg", 0.6266, 0.0449, 0.9425], ["O", 0.8033, 0.4368, 0.3393], ["O", 0.3752, 0.8533, 0.7932], ["O", 0.8793, 0.0358, 0.794], ["Mg", 0.6673, 0.4724, 0.1629], ["O", 0.1682, 0.0844, 0.4784], ["Mg", 0.1502, 0.4344, 0.392], ["O", 0.6152, 0.4386, 0.5675], ["O", 0.7596, 0.6094, 0.1357], ["La", 0.3907, 0.6199, 0.4874], ["O", 0.9547, 0.3003, 0.9987], ["Mg", 0.2338, 0.6328, 0.998], ["O", 0.2496, 0.6894, 0.611], ["O", 0.2586, 0.0255, 0.2282], ["O", 0.7103, 0.0253, 0.0807], ["O", 0.6336, 0.7737, 0.9536], ["O", 0.671, 0.1303, 0.6119], ["Mg", 0.5238, 0.2671, 0.8474], ["La", 0.6784, 0.6636, 0.608], ["Mg", 0.6171, 0.9627, 0.6164], ["La", 0.3341, 0.8391, 0.2418], ["O", 0.99, 0.9827, 0.1971], ["La", 0.9099, 0.325, 0.2073], ["O", 0.8067, 0.162, 0.2556], ["O", 0.3662, 0.586, 0.904], ["Mg", 0.9043, 0.5665, 0.7677], ["O", 0.5405, 0.5235, 0.073], ["O", 0.0036, 0.6777, 0.1808], ["Mg", 0.9842, 0.0171, 0.6571], ["Mg", 0.9006, 0.6287, 0.051], ["La", 0.7752, 0.1805, 0.4577], ["O", 0.5547, 0.4271, 0.2851], ["O", 0.1999, 0.4599, 0.0274], ["Mg", 0.971, 0.3221, 0.6954], ["O", 0.9105, 0.7823, 0.9805], ["O", 0.0028, 0.4895, 0.6526]]}, "structure_after_r2scan": {"lattice_angstrom": [[11.612, -0.086, -0.274], [-0.086, 11.921, -0.228], [-0.274, -0.228, 11.526]], "sites_fractional": [["O", 0.4548, 0.1942, 0.7413], ["O", 0.4796, 0.6247, 0.6849], ["O", 0.262, 0.078, 0.8254], ["Mg", 0.5952, 0.8265, 0.3594], ["O", 0.4422, 0.2182, 0.4335], ["Mg", 0.1361, 0.6344, 0.2863], ["Mg", 0.1119, 0.0037, 0.1063], ["Mg", 0.6513, 0.7372, 0.1198], ["Mg", 0.8073, 0.3181, 0.9482], ["Mg", 0.0426, 0.1944, 0.5074], ["Mg", 0.7693, 0.1619, 0.7599], ["O", 0.8431, 0.3181, 0.779], ["O", 0.9368, 0.8085, 0.4463], ["O", 0.1959, 0.747, 0.8776], ["O", 0.3301, 0.2907, 0.2003], ["Mg", 0.5537, 0.9875, 0.1309], ["La", 0.3609, 0.1611, 0.0256], ["Mg", 0.0392, 0.7856, 0.9026], ["O", 0.5272, 0.8439, 0.1975], ["Mg", 0.3189, 0.6815, 0.7746], ["O", 0.0493, 0.1694, 0.6803], ["La", 0.064, 0.9286, 0.3725], ["La", 0.5661, 0.582, 0.9043], ["Mg", 0.8144, 0.9058, 0.4904], ["O", 0.14, 0.3465, 0.8085], ["O", 0.0874, 0.9489, 0.9428], ["O", 0.8505, 0.6079, 0.5342], ["Mg", 0.6404, 0.4845, 0.4058], ["La", 0.2673, 0.1643, 0.3383], ["Mg", 0.6824, 0.1913, 0.1201], ["O", 0.1572, 0.3335, 0.5336], ["O", 0.6718, 0.9696, 0.4315], ["La", 0.2581, 0.2218, 0.6775], ["O", 0.9214, 0.0442, 0.4936], ["O", 0.7704, 0.8331, 0.2299], ["O", 0.1194, 0.9002, 0.6562], ["Mg", 0.1626, 0.3065, 0.131], ["O", 0.0184, 0.5737, 0.9353], ["La", 0.0517, 0.138, 0.8871], ["O", 0.1641, 0.1536, 0.0651], ["O", 0.5914, 0.4142, 0.8011], ["La", 0.8455, 0.6533, 0.3285], ["O", 0.9457, 0.7464, 0.7572], ["O", 0.6831, 0.1994, 0.9066], ["O", 0.5267, 0.1491, 0.1736], ["Mg", 0.4879, 0.4545, 0.672], ["Mg", 0.8043, 0.0029, 0.2099], ["La", 0.7933, 0.8578, 0.8338], ["La", 0.3003, 0.9001, 0.5624], ["O", 0.434, 0.8011, 0.4283], ["O", 0.3332, 0.4081, 0.7044], ["O", 0.6023, 0.9627, 0.7864], ["Mg", 0.2116, 0.9092, 0.8264], ["O", 0.4205, 0.328, 0.9647], ["Mg", 0.5033, 0.8595, 0.8745], ["Mg", 0.4872, 0.2731, 0.2824], ["O", 0.7566, 0.5767, 0.7807], ["O", 0.4484, 0.0156, 0.5953], ["Mg", 0.1784, 0.4657, 0.6572], ["Mg", 0.9196, 0.4642, 0.4943], ["O", 0.195, 0.7712, 0.399], ["O", 0.0286, 0.5286, 0.3785], ["Mg", 0.4299, 0.0327, 0.7718], ["Mg", 0.5073, 0.17, 0.582], ["Mg", 0.7257, 0.4231, 0.7116], ["La", 0.0391, 0.7055, 0.5893], ["Mg", 0.3033, 0.4168, 0.8798], ["O", 0.2741, 0.5221, 0.3463], ["O", 0.6377, 0.6603, 0.4019], ["O", 0.7361, 0.3461, 0.0958], ["O", 0.2524, 0.6594, 0.1528], ["Mg", 0.9142, 0.827, 0.1453], ["O", 0.7391, 0.8531, 0.6264], ["La", 0.3784, 0.4894, 0.1557], ["O", 0.9092, 0.2984, 0.5142], ["Mg", 0.0628, 0.4188, 0.9393], ["O", 0.1002, 0.2891, 0.286], ["O", 0.4734, 0.0005, 0.97], ["Mg", 0.6313, 0.0503, 0.9271], ["O", 0.7887, 0.4501, 0.3387], ["O", 0.367, 0.8576, 0.7631], ["O", 0.8818, 0.0392, 0.7878], ["Mg", 0.6667, 0.4797, 0.1675], ["O", 0.1746, 0.0789, 0.4836], ["Mg", 0.1514, 0.4178, 0.3911], ["O", 0.6218, 0.4508, 0.5673], ["O", 0.7761, 0.6004, 0.1283], ["La", 0.372, 0.6265, 0.4882], ["O", 0.9709, 0.3093, 0.0199], ["Mg", 0.2054, 0.6219, 0.9868], ["O", 0.2312, 0.6276, 0.6245], ["O", 0.2295, 0.9812, 0.2354], ["O", 0.706, 0.0255, 0.0737], ["O", 0.6229, 0.7708, 0.9437], ["O", 0.6705, 0.1409, 0.6204], ["Mg", 0.5401, 0.2813, 0.8601], ["La", 0.6819, 0.6639, 0.6091], ["Mg", 0.6192, 0.9725, 0.611], ["La", 0.3352, 0.8152, 0.2381], ["O", 0.9733, 0.9746, 0.1945], ["La", 0.9028, 0.3355, 0.2284], ["O", 0.798, 0.1675, 0.255], ["O", 0.3525, 0.5759, 0.9065], ["Mg", 0.9242, 0.5846, 0.7854], ["O", 0.5461, 0.5856, 0.102], ["O", 0.0018, 0.7, 0.1993], ["Mg", 0.9932, 0.0134, 0.6534], ["Mg", 0.9175, 0.6297, 0.0532], ["La", 0.7607, 0.1674, 0.4527], ["O", 0.5466, 0.4224, 0.2747], ["O", 0.204, 0.437, 0.0361], ["Mg", 0.9851, 0.3285, 0.6882], ["O", 0.8975, 0.7801, 0.9877], ["O", 0.0081, 0.4947, 0.6634]]}, "run_times": ["r²SCAN and HSE06 on the channel's crystal in our DFT code (8 atoms): 8 s on 16 vCPUs (Intel Xeon).", "melt, quench and vibrations of the glass with PET-MAD, 6 runs (114 atoms): 1,351 to 1,488 s each on 4 vCPUs (Intel Xeon).", "r²SCAN relaxation of the glass in our DFT code, 6 runs (114 atoms): 117 to 315 s each on 16 vCPUs (AMD EPYC, Intel Xeon).", "levels of the glass in our DFT code, once with HSE06 and twice with dielectric-dependent PBE0, 6 runs (114 atoms): 293 to 577 s each on 16 vCPUs (AMD EPYC, Intel Xeon).", "melt and quench of the insulator on the channel with PET-MAD, 10 runs (281 atoms): 624 to 1,552 s each on 16 vCPUs (AMD EPYC, Intel Xeon).", "r²SCAN relaxation of the stack in our DFT code, 10 runs (377 atoms): 259 to 656 s each on 16 vCPUs (Intel Xeon)."]}